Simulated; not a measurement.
{"formula": "CeIn2", "space_group": "Imma", "property": "phonon-limited electrical resistivity", "method": {"name": "An attempt at harmonic phonons and their coupling to each spin's electrons by linear response in PBEsol, without spin–orbit coupling, and then at the Boltzmann equation with the spins held as they came out, whose result our own script scales to the converged plasma energies", "program": "dft"}, "notes": ["Magnons and disorder of the spins are left out. They add to the resistivity and mix the two spins' currents, the more so the nearer the ordering temperature is, which isn't calculated here. PBEsol treats the f electrons of Ce as ordinary band electrons, which is wrong where they are nearly localised. Spin–orbit coupling, which mixes the spins, is left out too, and may matter with Ce.", "These numbers are for spins that are held in order, which can itself make directions differ. If the real crystal orders only below 300 K, or not at all, then at 300 K its current isn't polarised, and any disordered moments may scatter more than the phonons do.", "It's in PBEsol since we don't run r²SCAN's linear response on magnets.", "The remaining notes are on the crystal's structure and ground state.", "r²SCAN leaves the 4f electron of trivalent Ce at the Fermi level, which can make an insulator a metal. A partly filled 4f shell has several states in r²SCAN, and a calculation can end in one that is up to 0.1 eV per atom above the lowest.", "r²SCAN can give a metal moments that are too large, or that the real one lacks, and can choose the wrong order."], "caution": "Some of these results are doubtful; see the notes after them.", "structure": {"cell": {"a": 4.76, "b": 7.655, "c": 9.144}, "sites": [["Ce", "4e", 0, 0.25, 0.0596], ["In", "8h", 0, 0.0514, 0.6591]], "relaxed_in": "r²SCAN", "starting_structure": "a calculated one from the Open Quantum Materials Database"}, "values": {"resistivity_300K_microohm_cm": null}, "ground_state": {"method": "r²SCAN", "program": "dft", "energy_above_hull_meV_per_atom": 0, "magnetic_order": "ferromagnetic", "kind_of_order_is_decided_in_this_method": false}, "notes_on_the_results": {"notes": ["No value is given. PBEsol loses or turns 41% of its moments, so the response would be of another state than the ground state's. Either state may be the real one.", "PBEsol relaxes it to a rather different crystal. The run's numbers follow all the same. They may be far off.", "The DFT code relaxed the crystal again in PBEsol, starting from the ground state's magnetic order, where its volume is 8.8% smaller, its cell's proportions change by 14%, its atoms move by up to 0.55 Å and its space group becomes P6/mmm. The moments within its atoms' spheres are 41% below the ground state's, and its net moment is 0.75 μB per formula unit, against the ground state's 1.49. Linear response gave its harmonic phonons and their coupling to each spin's electrons, on a mesh that stands for a supercell 12 Å wide.", "With the spins held as they came out, the Boltzmann equation gives a perfect crystal 55.8 μΩ cm from phonons at 300 K, as the inverse of its mean conductivity. It is 51.9 in the plane of a and b, and 65.2 along c. The mean free path, weighted by the current, is 3.71 nm.", "Carriers, in PBEsol: those of the majority spin have a plasma energy of 1.36 eV and 1.66 states per eV per atom, with λ = 0.11 and λ_tr = 0.17. Those of the minority have a plasma energy of 2.48 eV and 0.42 states per eV per atom, with λ = 0.90 and λ_tr = 0.85. λ_tr counts each collision by how much it turns the current.", "By Ziman's formula, each spin's conductivity goes as its plasma energy squared over λ_tr. If only phonons scatter, and no collision flips a spin, the current's spin polarisation is then +22% in the mean over directions, and runs from −4% to +31% with the direction.", "By Drude's formula, the resistivity is scaled from the plasma energies on the Fermi surface's mesh to the converged ones. On half as many points along each axis of that mesh, it differs by up to 7%. For a spin that carries much of the current, the density of states on the mesh for the Fermi surface is 10% below the converged one, so λ is probably about as much too low. The phonons' own mesh wasn't refined. At q = (0, 0.25, 0.25) and q = (0.5, −0.25, 0.25) in the reciprocal axes of the cell that it relaxes to, in another space group, where a distortion would double the magnetic cell, the phonons are merely interpolated, so an instability there could be missed.", "The remaining notes are on the crystal's structure and ground state.", "Learned potentials relaxed some other structures of this formula and put them higher, and DFT didn't calculate them, so one may still be lower.", "The magnetic order is undecided, since the lowest states are too close to rank with confidence."], "on_the_method": {"known_error": "It leaves out magnons and disorder of the spins, and in our tests it gave 0.24 to 0.79 times the measured resistivities of seven magnets that are ordered at 300 K, and Fe's current a polarisation of 21%, against 77% measured in a film (arXiv:2412.20531), but no crystal in those tests has f electrons among its bands. Those runs had passed the checks that this one failed."}}, "run_times": {"this_property": ["PBEsol single point, 2 runs (6 atoms, spin-polarised): 10 s (72 k-points) and 26 s (600 k-points) on 4 vCPUs (Intel Xeon).", "PBEsol relaxation, 2 runs (6 atoms, spin-polarised): 9 s (288 k-points, 5 steps) and 16 s (256 k-points, 8 steps) on 16 vCPUs (AMD EPYC).", "PBEsol DFPT electron–phonon coupling with its ground state and Boltzmann resistivity (6 atoms, 432 k-points, 16-point q-mesh, 8,192-point fine k- and q-mesh, spin-polarised): 77 min on 60 vCPUs (Intel Xeon).", "Together these used 77 vCPU-hours."]}}